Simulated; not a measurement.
{"formula": "La6RhIrIn2", "space_group": "R-3", "property": "plasma frequency and Fermi velocity", "method": {"name": "r²SCAN", "program": "The DFT code and BoltzTraP2 26.3.1", "known_error": "In our tests on 28 metals, its plasma frequencies missed the measured ones by 13% in the median and were mostly too high, most of all in the magnets Fe and FeSn, at 1.7 and 2.6 times the measured."}, "notes": ["BoltzTraP2 interpolated the bands from 294 irreducible k-points. The sums over the Fermi surface are at 300 K, without spin–orbit coupling. The plasma frequency is Drude's, unscreened. All electrons are taken to have one mean free path λ, which isn't calculated. Correlations that make electrons heavier are left out."], "structure": {"cell": {"a": 7.944, "c": 18.277}, "sites": [["La", "18f", 0.0003, 0.4191, 0.2502], ["Rh", "3a", 0, 0, 0], ["Ir", "3b", 0, 0, 0.5], ["In", "6c", 0, 0, 0.2498]], "relaxed_in": "r²SCAN", "starting_structure": "a calculated one from the Alexandria database"}, "values": {"plasma_frequency_eV": 2.66, "rms_fermi_velocity_1e5_m_per_s": 3.32, "resistivity_times_mean_free_path_1e-16_ohm_m2": 24.8, "lowest_plasma_frequency_eV": 2.63, "highest_plasma_frequency_eV": 2.71, "resistivity_times_mean_free_path_along_best_axis_1e-16_ohm_m2": 24.6, "resistivity_times_mean_free_path_along_worst_axis_1e-16_ohm_m2": 24.9}, "ground_state": {"method": "r²SCAN", "program": "dft", "energy_above_hull_meV_per_atom": 65, "magnetic_order": "none"}, "notes_on_the_results": {"notes": ["The plasma frequency is 2.63 eV in the ab plane and 2.71 along c, with a root mean square of 2.66. On their own k-mesh, these sums have 0.82 states per eV and atom at the Fermi level.", "The resistivity times λ is 24.9 × 10⁻¹⁶ Ω m² in the ab plane and 24.6 along c, with a harmonic mean of 24.8."]}, "run_times": {"this_property": ["r²SCAN single point with band energies, 5 runs (10 atoms, 5×5×5 k-mesh): from 12 s (bands at 40 k-points) to 28 s (bands at 320 k-points) on 16 vCPUs (AMD EPYC), summing to 1.8 min.", "BoltzTraP2, band interpolation and Boltzmann transport, 3 runs (10 atoms, 8 bands): from 4 s (40 irreducible k-points) to 4 s (294 irreducible k-points) on 4 vCPUs (AMD EPYC), summing to 12 s.", "Together these used 29 vCPU-minutes."]}}